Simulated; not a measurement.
{"formula": "Mg(VO)4(PO4)4", "space_group": "P1", "property": "Bader charges", "method": {"name": "r²SCAN+U (U = 1 eV on V), with Bader's analysis of the density", "program": "our DFT code", "known_error": "In our tests on over 100 crystals, our DFT code's and VASP's mean charges of an element differed by 0.01 e in the median, and by about 0.3 e at most, in perchlorates, where our DFT code's match a calculation with all the electrons."}, "notes": ["Sites are numbered by element in the order of the structure's list, and are given only where an element's atoms differ by 0.05 e or more.", "A Bader charge is not an oxidation state: in a salt it's usually smaller, and in an alloy it also counts how the atoms share the space.", "Our own script averages the atoms' charges, and gives any maximum of the density on a bond between two like atoms of a non-metal or metalloid to those atoms.", "The remaining notes are on the crystal's structure and ground state.", "r²SCAN+U can choose the wrong magnetic order, or give one to a crystal that really has none.", "A U can give moments to a compound with one d electron that really has none, as it does the metal SrVO₃, and VO₂, whose ions really pair."], "caution": "The crystal's structure or ground state is in some doubt; see the notes after the results.", "values": {"mean_charges_e": {"Mg": 1.79, "V": 2.33, "P": 3.89, "O": -1.33}, "charges_of_unlike_sites_e": {"V1": 2.23, "V2": 2.26, "V3": 2.41, "V4": 2.42, "O1": -0.76, "O2": -1.44, "O3": -1.44, "O4": -1.08, "O5": -0.92, "O6": -1.51, "O7": -0.73, "O8": -1.41, "O9": -1.41, "O10": -1.53, "O11": -1.5, "O12": -1.46, "O13": -1.39, "O14": -1.4, "O15": -1.54, "O16": -1.39, "O17": -1.4, "O18": -1.4, "O19": -1.53, "O20": -1.46}, "mean_basin_volumes_Å3": {"Mg": 5.2, "V": 6.7, "P": 2.7, "O": 14.4}}, "structure": {"cell": {"a": 5.126, "b": 7.307, "c": 10.164, "alpha": 68.33, "beta": 78.78, "gamma": 69.69}, "sites": [["Mg", "1a", -0.0776, 0.0464, -0.0059], ["V", "1a", 0.2203, 0.5433, 0.1799], ["V", "1a", 0.2727, 0.3109, 0.9368], ["V", "1a", 0.3454, 0.0789, 0.6661], ["V", "1a", 0.8104, 0.7857, 0.4414], ["P", "1a", 0.5441, 0.858, 0.1683], ["P", "1a", 0.6922, 0.3714, 0.6622], ["P", "1a", 0.8605, 0.2553, 0.2349], ["P", "1a", 0.9611, 0.7848, 0.7329], ["O", "1a", 0.0525, 0.625, 0.3803], ["O", "1a", 0.1486, 0.8796, 0.7726], ["O", "1a", 0.0761, 0.3126, 0.2832], ["O", "1a", 0.2247, 0.1504, 0.868], ["O", "1a", 0.3118, 0.4974, 0.0292], ["O", "1a", 0.3073, 0.8091, 0.1296], ["O", "1a", 0.4473, 1.0139, 0.528], ["O", "1a", 0.4894, 0.3078, 0.608], ["O", "1a", 0.5298, 0.8176, 0.328], ["O", "1a", 0.5188, 0.0883, 0.0844], ["O", "1a", 0.6429, 0.3087, 0.8262], ["O", "1a", 0.5716, 0.3957, 0.2601], ["O", "1a", 0.6562, 0.9043, 0.7699], ["O", "1a", 0.6445, 0.6051, 0.5946], ["O", "1a", 0.841, 0.7527, 0.113], ["O", "1a", 0.8739, 0.0272, 0.3171], ["O", "1a", 0.9977, 0.8111, 0.5742], ["O", "1a", 0.9928, 0.2633, 0.6188], ["O", "1a", 0.9371, 0.2641, 0.0774], ["O", "1a", 1.0258, 0.5586, 0.8194]], "relaxed_in": "r²SCAN+U (U = 1 eV on V)", "starting_structure": "a calculated one from the Materials Project"}, "ground_state": {"method": "r²SCAN+U", "program": "our DFT code", "energy_above_hull_meV_per_atom": 34, "magnetic_order": "ferromagnetic", "kind_of_order_is_decided_in_this_method": false}, "notes_on_the_results": {"notes": ["The remaining notes are on the crystal's structure and ground state.", "The crystal's relaxation moved far from the starting structure.", "The magnetic order is undecided, since the lowest states are too close to rank with confidence."]}, "run_times": {"this_property": ["Our DFT code, r²SCAN+U single point with Bader charges (29 atoms, 140 k-points, spin-polarised): 3.2 min on 16 vCPUs (AMD EPYC)."]}}